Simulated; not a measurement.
{"formula": "MgZn3Se4", "space_group": "I-42m", "property": "point defect", "of": {"defect": "F on Se's site"}, "method": {"name": "r²SCAN supercell at one k-point, searched from several starting structures in PBEsol, corrected for its size, and set against HSE06's band edges", "program": "VASP 6.6.1, with our DFT code for the band edges and the permittivity, and pydefect 0.10.1 for the correction", "known_error": "Twenty donors' levels were 0.15 eV from measured ones on average, but the seven deeper than 0.1 eV were 0.4 off and the worst 1.4; formation energies were 0.5 eV off for Schottky and Frenkel pairs, nearly all in halides, and a like calculation of neutral oxygen vacancies was 0.8 eV off."}, "notes": ["Charges from +1 to −1 were calculated, in a supercell of 48 atoms whose images lie 10.7 Å apart. There, at one mean-value k-point, away from Γ, VASP relaxed ten defect structures with PBEsol, and then, with r²SCAN, the best at each charge that the defect held. A relaxation stops, often at its first step in the second functional, once it is predicted to gain under 4 meV more in the first or 8 meV in the second, and that gain is counted. One that runs out of steps may have up to 50 meV left. The size correction (after Kumagai and Oba) uses a static permittivity of 8.7.", "F₂ is taken as no richer than at 1000 K and 1 bar, and all else is at 0 K.", "The remaining notes are on the crystal's structure and ground state.", "The gap in r²SCAN is typically 20 to 30% too narrow, by our tests."], "caution": "Some of these results are doubtful; see the notes after them.", "values": {"host_band_gap_eV": 2.68, "stable_charges": [1, -1], "transition_levels": [{"charges": "+1/-1", "above_valence_band_eV": 2.16, "below_conduction_band_eV": 0.52}], "formation_energy_with_fermi_level_at_valence_band_top_eV": {"+1": 0.31, "-1": 4.62}, "formation_energy_with_fermi_level_in_mid_gap_eV": 1.65, "growth_for_these_energies": {"favours_the_defect": "most", "chemical_potentials_from_elements_at_0_K_eV": {"F": -5.13, "Se": -1.7}, "in_equilibrium_with": ["the phases into which the crystal would decompose, in its place", "elemental Zn", "solid ZnSe from the Materials Project", "solid MgF₂ from the Materials Project"]}}, "structure": {"cell": {"a": 5.739, "c": 11.464}, "sites": [["Mg", "2a", 0, 0, 0], ["Zn", "2b", 0, 0, 0.5], ["Zn", "4d", 0, 0.5, 0.25], ["Se", "8i", 0.2422, 0.2422, 0.3718]], "relaxed_in": "r²SCAN", "starting_structure": "a calculated one from the Alexandria database"}, "ground_state": {"method": "r²SCAN", "program": "our DFT code", "energy_above_hull_meV_per_atom": 11, "magnetic_order": "none"}, "notes_on_the_results": {"notes": ["Aligned by the mean electrostatic potential, HSE06's valence-band top lies 0.34 eV below r²SCAN's, and its conduction-band bottom 0.16 eV above r²SCAN's, whose gap is 2.18 eV with the supercell's settings. Unless it is said below, a deep level stays put while those edges move, so its depth changes by that edge's shift.", "The level (+1/−1) takes more than one electron at once (negative U), and there the charge 0 lies 0.28 eV higher with its electron self-trapped (and its self-interaction taken out).", "At a charge of +1, it has 1 Mg at 1.88 Å and 1 Zn at 2.09 Å, where Se had 3 Zn at 2.46 Å and 1 Mg at 2.56 Å (of which 2 Zn are now 3.32 to 3.56 Å away), and lies 0.7 Å off the site. At a charge of −1, it has 1 Mg at 1.87 Å and 1 Zn at 2.00 Å, where Se had 3 Zn at 2.46 Å and 1 Mg at 2.56 Å (of which 2 Zn are now 2.99 to 3.06 Å away), and lies 1.3 Å off the site, and one Zn atom has moved 0.9 Å towards the defect's site.", "These energies put the crystal 11 meV per atom above its competing phases of other formulas, which is within the functional's error, so it is taken as level with them, which narrows the chemical potentials' range or fixes them.", "The following capture's numbers are only for information, and aren't settled, since one of its two states is never stable. At a charge of 0 the defect can capture a hole from the valence-band top, which frees 2.44 eV. The atoms then move, by 10.4 amu^½ Å in mass-weighted distance, and give 0.93 eV to phonons, so the emission peaks at 1.51 eV. Of that relaxation, 0.12 eV is the correction for the cell's size, mostly for the ions' polarisation beyond it. The motion and its forces are only those within the cell. By the forces that set off that motion, the phonons' mean energy is 20 meV, and so the Huang–Rhys factor is 47. That makes the band 0.32 eV wide at half its height in the cold, and 0.53 eV at 300 K. The two states' parabolas cross 0.61 eV up, which is the classical barrier to capture without light. Any error in HSE06's gap passes into these energies. This capture is at the level (+1/0), 2.44 eV above the valence-band top and 0.24 eV below the conduction-band bottom. That isn't among the levels above, since the state at a charge of 0 misses being stable by 0.28 eV where it comes nearest. In that state the electron traps itself. 40% of its orbital is on one Zn, with 27% in all on three Se nearby. The Zn's 3 bonds to Se, of 2.39 Å, lengthen by between 0.12 and 0.19 Å. The Zn moves 0.79 Å relative to those neighbours.", "With the Fermi level at the valence-band top, the formation energy is 2.74 eV at a charge of 0. By these runs that charge is never stable.", "Only the nearest neighbours are listed, so longer bonds may be left out. HSE06 often makes so wide a gap too narrow, by a few tenths of an eV or, in the widest, by over 2 eV, so levels may lie further from one edge or both than is given, and one just inside the true gap may be missed. The edges' error also passes into the formation energies of charged states, and of those with a shallow or localised carrier."]}, "run_times": {"this_property": ["Our DFT code, r²SCAN single point (8 atoms, 75 k-points): 8 s on 4 vCPUs (Intel Xeon 6975P-C).", "Our DFT code, HSE06 single point with band energies (8 atoms, 75 k-points, bands at 1 k-point): 45 s on 16 vCPUs (Intel Xeon).", "Our DFT code, r²SCAN single point with band energies (8 atoms, 5×5×5 k-mesh, bands at 4 k-points): 6 s on 4 vCPUs (Intel Xeon 6975P-C).", "Our DFT code, r²SCAN DFPT Γ-point phonons, permittivity and Born charges with their ground state (8 atoms, 75 k-points, further k-points of its own for the field's response): 2.3 min on 4 vCPUs (Intel Xeon Platinum 8488C).", "pydefect, finite-size charge corrections, 15 runs: 2 s each on 4 vCPUs (Intel Xeon), summing to 30 s.", "Its runs, timed or not, include those on the perfect crystal, and any on an element, but not those behind its hull of competing phases."]}}